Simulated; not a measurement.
{"property": "core-level binding energies and their shifts (XPS)", "surface": "bare TiN(100)", "species": "CH2F2 (difluoromethane), adsorbed whole. 2 of its F are each bonded to 1 Ti of the surface.", "structure_from": "r²SCAN+rVV10 in our DFT code relaxed it, after a search with a learned potential. It's the lowest structure found in which the adsorbate stays whole, and its reactions, which may lead lower, weren't searched for. In that functional it lies at -0.51 eV from the clean slab and the free adsorbate.", "series": ["Core levels after adsorption of the fluoromethanes on bare TiN(100), changing the number of F", "Core levels after adsorption of compounds of C on bare TiN(100), changing the ligands", "Core levels after adsorption of CH2F2 on the metals, nitrides and oxides that meet in selective deposition, changing the surface"], "slab": "The slab was cut from the bulk crystal, with 4 atomic layers. The lowest 2 are held at the bulk's places. Here its cell has 52 Ti, 52 N, C, 2 H and 2 F in all, on 1.16 nm², which makes 0.86 of the added species per nm².", "definition": "A binding energy is the energy that takes one electron out of that atom's core shell, with the other electrons relaxed and the nuclei held, as in the main line of an X-ray photoelectron spectrum (XPS). It counts from the Fermi level. For a shift from a gas, the clean face's work function is added. A shift is this line less the other, so that a positive one is a higher binding energy. Its initial-state part is the change in the depth of the shell's Kohn–Sham level without a hole, and its final-state part is the rest, which is negative where the hole is better screened. Satellites, multiplets and vibrations are left out.", "method": "Plane-wave PAW DFT in VASP 6.6.1, in r²SCAN, RPBE and PBEsol, all on that one structure, with a cutoff of 450 eV, real-space projectors, Gaussian smearing of 0.15 eV, a Γ-centred 3×3 mesh, and the Coulomb kernel cut off across the vacuum. The PAW files are Ti_sv, N_GW, C, H and F. Each energy is the difference of two self-consistent total energies, with and without the hole (ΔSCF). The hole is spherical and has no spin, and the rest of the core is frozen. The runs have no spin. The electron goes to the Fermi level. Our own classical correction, for a charge and its mirror image with the calculated dipole, takes out the repulsion of the hole's periodic images. Charges are Bader's, from critic2, and count the hole's own. They're only a rough guide to a shift, since a hole makes its atom's basin swell, and the border between two atoms of one element moves easily. So a species' gain of Bader electrons overstates what the hole draws from the slab, most of all where its atom is bonded to the surface. A bond here is a distance within about 0.4 Å of the sum of two covalent radii.", "scale": "The calculation gives only differences, so each functional is made to match one measured line of each element, which no shift depends on: F 1s at 694.31 eV in HF gas (as given by Beach, 1985); C 1s at 290.84 eV in CH4 gas (as given by Wang and Chong, 2025); Ti 2p3/2 at 453.8 eV from the Fermi level in titanium (as given by the X-Ray Data Booklet); N 1s at 405.52 eV in NH3 gas (as given by Jana and Herbert, 2023).", "known_errors": "Our lab check was on faces of metals, clean and with atoms or small molecules. r²SCAN missed 19 measured shifts of the substrate's own top atoms by 0.07 eV on average, or 20% of their mean size (RPBE by 0.06 eV and PBEsol by 0.06 eV), and by 0.1 at most, and had the right sign in 15 of the 15 of 0.2 eV or more. It missed 34 binding energies by 0.20 eV on average, or 0.05% (RPBE by 0.26 eV and PBEsol by 0.27 eV), and by 0.7 at most. In a change of those from one species or surface to another it missed by 0.29 eV, or 23% of the changes' mean size. That met our own marks. It had no case like this one, with such a species on this sort of substrate, so these values' errors may be larger. The scale of Ti is set in a metallic crystal, and carries over to other materials less well. On such scales r²SCAN's binding energies of gases were off from measurements by -0.1 to +0.1 eV for Sn, -1.2 to -0.3 eV for Ti, -1.1 to -0.3 eV for Cr, +0.3 to +0.4 eV for Fe and +0.2 to +0.9 eV for Co (at most 0.3%), and no other element was tested. A distance between such a line and another element's has that error too, and shifts between like compounds should be surer. On the molecules by which we chose the PAW files, r²SCAN's shifts differed on average from those of all-electron PySCF, whose whole core relaxes, by 0.03 eV for F (3%; 8 molecules; 0.01 eV in the final-state part alone), 0.05 eV for C (1%; 10 molecules; 0.03 eV in the final-state part alone), 0.09 eV for Ti (3%; 3 molecules; 0.10 eV in the final-state part alone) and 0.04 eV for N (1%; 8 molecules; 0.02 eV in the final-state part alone). In tests on Al, Cu or Ru, a line moved by 0.02 eV on average and 0.07 at most with the holes twice as far apart, at the same coverage (6 holes, in PBEsol); by 0.01 eV on average and 0.02 at most with a finer k-mesh (6 holes, in PBEsol); by 0.04 eV on average and 0.14 at most with a cutoff of 600 eV and exact projectors (6 holes, in r²SCAN). At the top of a tall species the holes' distance moved one by 0.11 eV. No thicker slab of a metal was tested. No shift of a surface species from a free molecule was checked against measurements, and such a one also has the error of the face's vacuum level. The lines are for this coverage, and include the field of the species in the other cells. In three PBEsol tests outside metals, a quarter of the coverage moved a line by 0.14 to 0.37 eV, or 14 to 27% of the species' change to the vacuum level. A line also depends on its structure: bonds 0.02 Å shorter moved one molecule's Hf 4f by 0.22 eV.", "substrate": {"about": "Its own lines are of a hole in a supercell of 128 atoms of the bulk crystal, at the slab's calculated lattice. The scales' crystals have lattices of their own, so even a pure metal's line can differ a little from the one that sets its scale.", "binding_energy_eV": {"Ti 2p3/2": {"r²SCAN": 454.73, "RPBE": 454.75, "PBEsol": 454.76}, "N 1s": {"r²SCAN": 397.22, "RPBE": 397.22, "PBEsol": 397.43}}, "clean_face's_work_function_eV": {"r²SCAN": 2.71, "RPBE": 2.63, "PBEsol": 2.91}, "work_function_with_the_species_in_r²SCAN_eV": 2.15}, "lines": [{"line": "F 1s", "atom": "F1", "which_is": "F in CH2F2, bonded to C, and to Ti of the surface", "atoms_like_it_with_itself": 2, "bond_lengths_ang": {"C": [1.37], "surface Ti": [2.54]}, "height_over_the_clean_face's_outermost_heavy_atom_ang": 2.4, "doubt": "With a hole in every cell the work function is under 2 eV, so the species probably draws too many electrons. In one such test, putting the holes twice as far apart cut those by 30%, and the line by 0.11 eV.", "binding_energy_eV": {"r²SCAN": 689.05, "RPBE": 688.74, "PBEsol": 688.76}, "shifts": [{"from": "free CH2F2's F bonded to C", "eV": {"r²SCAN": -1.95, "RPBE": -2.26, "PBEsol": -2.1}, "initial-state_part_in_r²SCAN_eV": 1.1, "final-state_part_in_r²SCAN_eV": -3.05}], "in_r²SCAN": {"bader_charge_without_and_with_the_hole_e": [-0.68, -0.05], "species'_gain_of_bader_electrons_with_the_hole": 0.61, "correction_for_the_hole's_images_already_included_eV": 0.0}}, {"line": "C 1s", "atom": "C2", "which_is": "C in CH2F2, bonded to 2 H and 2 F", "atoms_like_it_with_itself": 1, "bond_lengths_ang": {"H": [1.09, 1.09], "F": [1.37, 1.37]}, "height_over_the_clean_face's_outermost_heavy_atom_ang": 2.9, "doubt": "With a hole in every cell the work function is under 2 eV, so the species probably draws too many electrons. In one such test, putting the holes twice as far apart cut those by 30%, and the line by 0.11 eV.", "binding_energy_eV": {"r²SCAN": 290.96, "RPBE": 290.55, "PBEsol": 290.5}, "shifts": [{"from": "free CH2F2's C bonded to 2 H and 2 F", "eV": {"r²SCAN": -2.68, "RPBE": -2.94, "PBEsol": -2.8}, "initial-state_part_in_r²SCAN_eV": 0.76, "final-state_part_in_r²SCAN_eV": -3.44}], "in_r²SCAN": {"bader_charge_without_and_with_the_hole_e": [1.13, -0.02], "species'_gain_of_bader_electrons_with_the_hole": 0.79, "correction_for_the_hole's_images_already_included_eV": -0.01}}, {"line": "Ti 2p3/2", "atom": "Ti3", "which_is": "surface Ti bonded to 5 N, and to F of the species", "atoms_like_it_with_itself": 2, "bond_lengths_ang": {"N": [2.01, 2.12, 2.12, 2.12, 2.12], "species F": [2.54]}, "height_over_the_clean_face's_outermost_heavy_atom_ang": -0.1, "binding_energy_eV": {"r²SCAN": 454.82, "RPBE": 454.81, "PBEsol": 454.82}, "shifts": [{"from": "the substrate's own line", "eV": {"r²SCAN": 0.09, "RPBE": 0.06, "PBEsol": 0.06}, "initial-state_part_in_r²SCAN_eV": 0.16, "final-state_part_in_r²SCAN_eV": -0.07}], "in_r²SCAN": {"bader_charge_without_and_with_the_hole_e": [1.83, 1.46], "correction_for_the_hole's_images_already_included_eV": 0.0}}], "agreement_of_the_functionals": {"shifts_whose_sign_they_agree_on": 2, "shifts_whose_sign_they_disagree_on": 0, "other_shifts_within_0.1_eV_of_zero_in_one_or_more": 1, "their_mean_span": "0.20 eV, or 13% of the shifts' mean size"}, "clean_face's_top_atoms'_binding_energies_in_r²SCAN_eV": ["Ti bonded to 5 N, 0.2 Å deep: 454.80", "Ti bonded to 6 N, 2.2 Å deep: 454.55"], "structure": {"about": "In Å, with z along the outward normal. The atoms with lines are numbered, and the rest of the species and the slab's nearest atoms follow.", "cell_ang": [[10.77, 0.0, 0.0], [0.0, 10.77, 0.0], [0.0, 0.0, 21.0]], "atoms": ["F1 0.00 0.00 0.00", "C2 1.27 -0.10 0.51", "Ti3 2.18 -1.43 -2.51", "H 1.84 0.76 0.16", "H 1.19 -0.21 1.59", "F 1.85 -1.23 0.00", "N 2.18 -1.42 -4.52", "N 2.59 -3.50 -2.38", "N 0.10 -1.85 -2.41", "N 1.77 0.65 -2.38", "N 4.25 -1.01 -2.38", "Ti -0.31 0.23 -2.51", "Ti 2.59 -3.49 -4.54", "Ti 0.11 -1.83 -4.54", "Ti 1.76 0.64 -4.53", "Ti 4.24 -1.01 -4.54", "Ti 4.67 -3.08 -2.53", "Ti 0.52 -3.91 -2.54", "Ti 3.85 1.06 -2.54", "Ti 1.35 2.73 -2.54", "N -2.38 -0.18 -2.38", "N -0.72 2.31 -2.38"]}, "run_times": ["the ground state of a slab in VASP, in PBEsol and then RPBE and then r²SCAN (109 atoms): 1,822 s on 16 vCPUs (AMD EPYC).", "a core hole of a slab in VASP, in PBEsol and then RPBE and then r²SCAN, 3 runs (109 atoms): 2,666 to 3,645 s each on 16 vCPUs (AMD EPYC, Intel Xeon)."]}